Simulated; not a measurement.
{"material": "amorphous SiO₂/largely crystalline HfO₂ with an oxide layer of 75% Ta and 25% Be", "family": "dipole layers between amorphous silica and largely crystalline hafnia", "design": {"dopant": "Ta", "codopant": "Be", "share": 25}, "added_cations_1e14_per_cm2": {"Be": 1.81, "Ta": 5.44}, "method": "Learned potentials made this structure. NEP89 quenched the two films, and PET-MAD relaxed them, and then, with every mass set to 25 u, melted the middle of the stack at 5000 K, held it at 3200 K for 4.5 ps, cooled it to 1400 K in 9 ps and then to 100 K, and relaxed it. r²SCAN at 500 eV (PAW, Γ point, dipole correction) then relaxed it for up to 12 steps, towards 0.12 eV/Å. Atoms tagged 0 stayed where the potentials put them, and those tagged 2 moved as one body. The undoped stacks' and crystalline oxides' values were calculated beforehand in the DFT code, with the same PAW files. A threshold shift is the vacuum step of a blank, which is the same stack with a layer of HfO₂, less this stack's.", "check_against_measurements": "This method missed its check: for six elements, differences between mean shifts were 0.32 V off, where 0.25 was allowed and predicting no change gives 0.44. That supports a large change's direction, and not its size. The other quantities are unchecked. No measured shift was compared for Be.", "limits": "There is no silicon channel, gate metal or fixed charge, and the layer was put at the interface by hand. The potentials have no explicit long-range electrostatics. PET-MAD's energies favour large dipoles more than r²SCAN's do, so it probably exaggerates differences between layers. The slab's free faces can set its gap. The melt's height is fixed by an assumed volume for each oxide, which the added thickness mostly repeats.", "note": "This is one small glass. Its step scatters from glass to glass by 0.6 to 1.2 V, depending on the layer, so only the mean of many is a prediction. A state's shares are as the DFT code divides it among the atoms, and another division would give other shares.", "zero_of_the_shifts": "The blank only adds HfO₂ to HfO₂, which should shift nothing, yet its vacuum step lies 0.26 ± 0.05 V from that of the stack with no layer, for an unknown cause. So the zero of these shifts is unsure by about that much, and those from the blank were mostly more negative than the measured ones. This layer's mean shift is negative from the blank and positive from the stack with no layer, so the calculation doesn't show which way it moves a threshold.", "threshold_shift_of_all_cells_V": {"mean": -0.051, "standard_error": 0.069, "cells": 128, "mean_from_the_stack_with_no_layer": 0.214}, "r2SCAN": {"vacuum_step_hafnia_less_silica_eV": -1.969, "slab_gap_eV": 3.624, "highest_filled_state_shares": {"O": 0.96, "Si": 0.0, "Hf": 0.02, "Ta": 0.01, "Be": 0.01}, "lowest_empty_state_shares": {"O": 0.37, "Si": 0.0, "Hf": 0.26, "Ta": 0.36, "Be": 0.0}, "threshold_shift_V": 0.192, "largest_force_left_eV_per_angstrom": 0.083, "dopants": {"Be": {"effective_coordination_number": 3.74, "oxygen_bond_angstrom": 1.624, "share_of_its_oxygens_on_Si": 0.5, "share_of_its_oxygens_on_Hf": 0.38}, "Ta": {"effective_coordination_number": 4.94, "oxygen_bond_angstrom": 1.941, "share_of_its_oxygens_on_Si": 0.3, "share_of_its_oxygens_on_Hf": 0.63}}, "Si_O_Si_bridges": 41, "oxygens_on_one_Si": 14, "O_O_bonds": 0}, "structure_from_the_learned_potentials": {"cell_angstrom": [10.5, 10.5, 30.0], "elements": "O O Si O Si Si Si O O O O Si O O O O O O O Si O Si O Si O Si Si O O Si O Si O O O O O Si O O Si O Si Si O O Si O O O O Si Si O O O Si O Si O O O O O O O O Si O Si Si O O O O O Hf O O Hf Hf Hf O O Hf O O O O O Hf O O Hf Hf Hf Hf O O O O O Hf O Hf O O O Hf O O O O O O O Hf Hf Hf Hf Hf O Hf Hf O O O O O O Hf O O Hf O O O Hf O O Hf O O O O O O Ta O O O O Be O O O Be O O O O Ta O Ta Ta O Ta O Ta", "tags": "1010111001001001011010101001001001000011101110100000010011100111011000101121211111112112222112121211112112212112222211111121211111112111122111111111111111111111111111111", "positions_angstrom": [[3.801, 1.588, 10.239], [4.858, 1.587, 7.828], [4.954, 6.81, 9.706], [4.294, 5.002, 6.906], [1.003, 0.985, 15.422], [3.585, 0.037, 12.693], [3.081, 5.305, 11.834], [9.667, 4.363, 6.31], [8.791, 8.791, 8.454], [3.447, 1.622, 12.528], [9.619, 6.216, 7.974], [8.195, 3.984, 6.931], [4.137, 5.972, 10.79], [8.882, 0.385, 5.359], [7.023, 5.058, 6.575], [1.181, 1.854, 10.604], [2.601, 3.229, 6.094], [4.429, 9.666, 11.612], [9.166, 2.762, 10.62], [2.325, 1.642, 6.195], [1.655, 6.046, 11.61], [7.65, 1.052, 6.205], [0.374, 8.065, 12.866], [9.894, 7.629, 8.71], [6.075, 1.391, 12.648], [5.708, 5.776, 7.163], [1.197, 8.036, 6.434], [3.394, 8.224, 19.901], [0.794, 8.129, 8.032], [0.125, 5.529, 6.88], [5.898, 7.822, 10.552], [8.999, 10.402, 8.459], [2.305, 1.253, 7.798], [6.414, 2.854, 10.253], [0.942, 1.291, 5.452], [7.701, 0.554, 7.757], [5.988, 5.991, 8.75], [3.509, 1.893, 8.705], [6.915, 9.351, 12.486], [9.732, 5.808, 12.506], [8.399, 4.92, 12.613], [0.524, 9.231, 5.582], [5.593, 8.561, 11.94], [1.282, 9.0, 13.816], [4.255, 9.651, 16.703], [8.339, 3.732, 8.528], [9.417, 2.011, 13.629], [3.242, 3.494, 8.714], [4.696, 9.592, 7.271], [5.389, 7.23, 6.501], [7.774, 2.646, 6.152], [4.857, 0.524, 6.57], [4.173, 8.086, 7.179], [7.826, 4.831, 11.081], [3.883, 7.493, 8.672], [3.593, 0.827, 5.586], [7.894, 3.555, 10.074], [2.393, 8.183, 14.672], [0.238, 6.84, 11.78], [1.544, 5.079, 7.54], [6.196, 0.616, 5.671], [8.387, 0.866, 14.254], [7.28, 5.663, 13.54], [10.179, 7.354, 10.322], [0.556, 6.672, 5.813], [9.435, 0.332, 9.946], [0.201, 2.186, 14.639], [10.387, 0.167, 5.939], [2.803, 8.039, 6.318], [2.924, 4.26, 7.31], [10.153, 1.51, 10.823], [10.269, 0.291, 7.549], [5.078, 2.809, 21.21], [8.511, 1.158, 21.728], [6.08, 4.535, 22.817], [5.206, 6.817, 15.652], [1.806, 6.281, 23.794], [5.129, 6.34, 21.064], [2.582, 1.168, 15.253], [4.407, 6.414, 19.09], [6.912, 7.631, 16.647], [4.298, 8.444, 15.002], [5.523, 7.989, 18.326], [8.437, 7.903, 21.888], [9.491, 1.032, 23.572], [5.19, 4.874, 18.186], [0.594, 1.326, 20.068], [6.079, 1.034, 22.824], [8.277, 2.782, 23.919], [3.135, 8.033, 23.756], [6.968, 6.287, 22.199], [8.418, 7.753, 18.021], [10.322, 9.427, 19.401], [1.806, 9.778, 23.798], [3.994, 8.086, 21.936], [6.969, 2.783, 22.2], [4.286, 1.079, 16.216], [8.275, 6.276, 23.914], [7.857, 6.093, 20.164], [10.379, 5.045, 15.834], [7.42, 5.712, 16.809], [2.728, 6.296, 21.945], [9.492, 4.533, 23.559], [3.686, 1.221, 19.858], [5.076, 2.903, 19.033], [3.131, 1.03, 23.745], [0.054, 2.774, 22.856], [0.507, 7.69, 17.096], [6.969, 9.784, 22.202], [8.381, 4.448, 21.893], [9.706, 5.155, 18.279], [8.274, 9.778, 23.925], [0.053, 6.28, 22.858], [0.053, 9.778, 22.867], [6.078, 8.034, 22.826], [0.766, 4.528, 24.632], [4.028, 4.513, 21.975], [4.021, 1.062, 21.94], [4.473, 9.804, 18.934], [8.981, 7.941, 19.89], [10.251, 3.443, 17.018], [9.948, 1.141, 12.389], [9.491, 8.033, 23.568], [1.433, 5.144, 19.557], [3.133, 4.534, 23.744], [2.449, 10.093, 18.363], [7.187, 3.15, 20.165], [2.789, 9.803, 22.005], [8.391, 0.35, 17.87], [5.669, 0.904, 18.181], [1.457, 8.302, 18.727], [5.165, 9.803, 21.029], [0.765, 1.033, 24.641], [9.246, 0.683, 19.724], [10.474, 4.285, 20.614], [5.541, 4.012, 12.676], [6.619, 3.181, 17.674], [1.805, 2.779, 23.792], [0.764, 8.027, 24.639], [7.846, 9.671, 20.308], [1.945, 1.583, 18.74], [1.373, 3.579, 18.303], [9.158, 2.692, 18.709], [2.752, 2.789, 22.012], [3.665, 2.393, 17.579], [6.17, 1.334, 15.522], [3.611, 5.484, 13.374], [5.439, 5.438, 14.064], [0.68, 1.426, 16.982], [0.529, 10.027, 14.864], [5.552, 4.298, 15.468], [4.518, 10.316, 14.067], [2.515, 2.235, 11.218], [6.481, 9.184, 15.249], [0.402, 7.0, 19.917], [2.515, 6.464, 18.351], [6.263, 4.618, 16.924], [8.625, 7.542, 15.471], [5.104, 7.638, 13.197], [8.628, 2.714, 16.076], [3.379, 4.546, 19.99], [8.756, 4.326, 19.88], [3.171, 3.72, 11.464], [9.582, 6.545, 16.671], [6.739, 0.07, 13.928], [2.111, 9.94, 12.783], [5.08, 2.61, 11.616], [8.757, 3.441, 13.261], [7.44, 1.656, 16.984]]}, "structure_after_r2SCAN": {"cell_angstrom": [10.5, 10.5, 30.0], "elements": "O O Si O Si Si Si O O O O Si O O O O O O O Si O Si O Si O Si Si O O Si O Si O O O O O Si O O Si O Si Si O O Si O O O O Si Si O O O Si O Si O O O O O O O O Si O Si Si O O O O O Hf O O Hf Hf Hf O O Hf O O O O O Hf O O Hf Hf Hf Hf O O O O O Hf O Hf O O O Hf O O O O O O O Hf Hf Hf Hf Hf O Hf Hf O O O O O O Hf O O Hf O O O Hf O O Hf O O O O O O Ta O O O O Be O O O Be O O O O Ta O Ta Ta O Ta O Ta", "tags": "1010111001001001011010101001001001000011101110100000010011100111011000101121211111112112222112121211112112212112222211111121211111112111122111111111111111111111111111111", "positions_angstrom": [[3.766, 1.544, 10.231], [4.858, 1.587, 7.828], [4.912, 6.764, 9.707], [4.294, 5.002, 6.906], [0.772, 0.896, 15.411], [3.432, -0.001, 12.698], [2.964, 5.246, 11.774], [9.667, 4.363, 6.31], [8.791, 8.791, 8.454], [3.317, 1.581, 12.516], [9.619, 6.216, 7.974], [8.195, 3.984, 6.931], [4.03, 5.916, 10.74], [8.882, 0.385, 5.359], [7.023, 5.058, 6.575], [1.127, 1.818, 10.586], [2.601, 3.229, 6.094], [4.284, 9.616, 11.636], [9.113, 2.767, 10.637], [2.325, 1.642, 6.195], [1.526, 5.969, 11.591], [7.65, 1.052, 6.205], [0.232, 8.0, 12.84], [9.894, 7.629, 8.71], [5.927, 1.332, 12.701], [5.708, 5.776, 7.163], [1.197, 8.036, 6.434], [3.045, 8.057, 19.927], [0.794, 8.129, 8.032], [0.125, 5.529, 6.88], [5.809, 7.758, 10.618], [8.999, 10.402, 8.459], [2.305, 1.253, 7.798], [6.373, 2.773, 10.253], [0.942, 1.291, 5.452], [7.701, 0.554, 7.757], [5.988, 5.991, 8.75], [3.509, 1.893, 8.705], [6.742, 9.291, 12.564], [9.582, 5.762, 12.492], [8.232, 4.895, 12.603], [0.524, 9.231, 5.582], [5.44, 8.51, 11.98], [1.107, 8.949, 13.792], [3.998, 9.632, 16.716], [8.339, 3.732, 8.528], [9.241, 1.993, 13.62], [3.242, 3.494, 8.714], [4.696, 9.592, 7.271], [5.389, 7.23, 6.501], [7.774, 2.646, 6.152], [4.857, 0.524, 6.57], [4.173, 8.086, 7.179], [7.693, 4.799, 11.062], [3.883, 7.493, 8.672], [3.593, 0.827, 5.586], [7.834, 3.525, 10.058], [2.188, 8.139, 14.687], [0.114, 6.772, 11.766], [1.544, 5.079, 7.54], [6.196, 0.616, 5.671], [8.224, 0.806, 14.166], [7.097, 5.624, 13.526], [10.116, 7.335, 10.316], [0.556, 6.672, 5.813], [9.387, 0.332, 9.959], [-0.045, 2.159, 14.73], [10.387, 0.167, 5.939], [2.803, 8.039, 6.318], [2.924, 4.26, 7.31], [10.099, 1.512, 10.831], [10.269, 0.291, 7.549], [4.706, 2.607, 21.255], [8.151, 0.973, 21.753], [5.709, 4.335, 22.844], [4.948, 6.733, 15.66], [1.435, 6.081, 23.82], [4.763, 6.15, 21.093], [2.344, 1.111, 15.232], [4.056, 6.262, 19.114], [6.627, 7.523, 16.674], [4.094, 8.386, 15.006], [5.159, 7.845, 18.344], [8.065, 7.671, 21.924], [9.12, 0.832, 23.598], [4.828, 4.767, 18.159], [0.25, 1.14, 20.054], [5.708, 0.834, 22.851], [7.906, 2.582, 23.945], [2.764, 7.833, 23.782], [6.597, 6.087, 22.225], [8.105, 7.56, 18.074], [9.995, 9.198, 19.513], [1.435, 9.578, 23.824], [3.631, 7.902, 21.961], [6.598, 2.584, 22.226], [4.053, 1.036, 16.191], [7.904, 6.077, 23.941], [7.481, 5.878, 20.178], [10.048, 4.867, 15.84], [7.118, 5.579, 16.813], [2.347, 6.086, 21.961], [9.122, 4.333, 23.585], [3.314, 1.018, 19.883], [4.727, 2.795, 19.065], [2.76, 0.83, 23.771], [-0.317, 2.575, 22.882], [0.187, 7.482, 17.151], [6.598, 9.584, 22.229], [8.021, 4.251, 21.91], [9.34, 4.928, 18.285], [7.903, 9.578, 23.951], [-0.318, 6.08, 22.885], [-0.318, 9.578, 22.894], [5.707, 7.834, 22.852], [0.395, 4.328, 24.658], [3.662, 4.31, 22.007], [3.654, 0.862, 21.963], [4.131, 9.656, 18.918], [8.642, 7.708, 19.938], [9.937, 3.246, 16.988], [9.914, 1.186, 12.412], [9.12, 7.833, 23.594], [1.082, 4.922, 19.589], [2.762, 4.334, 23.77], [2.104, 9.874, 18.359], [6.8, 2.971, 20.201], [2.402, 9.601, 22.036], [8.089, 0.1, 17.947], [5.392, 0.794, 18.296], [1.107, 8.105, 18.786], [4.793, 9.611, 21.08], [0.394, 0.833, 24.667], [8.919, 0.441, 19.784], [10.094, 4.04, 20.608], [5.42, 3.97, 12.643], [6.265, 3.092, 17.705], [1.434, 2.58, 23.818], [0.393, 7.827, 24.666], [7.498, 9.446, 20.371], [1.613, 1.377, 18.739], [1.021, 3.374, 18.326], [8.722, 2.451, 18.688], [2.372, 2.596, 22.041], [3.356, 2.233, 17.616], [5.997, 1.192, 15.626], [3.457, 5.42, 13.329], [5.251, 5.366, 14.053], [0.405, 1.23, 16.981], [0.298, 9.965, 14.807], [5.278, 4.193, 15.439], [4.335, 10.279, 14.098], [2.445, 2.202, 11.208], [6.253, 9.08, 15.299], [0.037, 6.762, 19.953], [2.156, 6.263, 18.427], [5.936, 4.501, 16.92], [8.34, 7.404, 15.511], [4.897, 7.588, 13.215], [8.321, 2.482, 16.103], [3.056, 4.32, 19.999], [8.383, 4.125, 19.883], [3.076, 3.669, 11.417], [9.251, 6.352, 16.695], [6.564, 0.016, 13.995], [1.961, 9.896, 12.788], [5.01, 2.543, 11.598], [8.568, 3.416, 13.271], [7.179, 1.529, 17.184]]}, "run_times": ["melt and quench of 2 cells with the learned potential PET-MAD, 64 runs (169 atoms): 2,091 to 5,476 s each on 4 vCPUs (AMD EPYC, Intel Xeon).", "r²SCAN relaxation, 128 runs (169 atoms): 141 to 1,250 s each on 16 vCPUs (AMD EPYC, Intel Xeon).", "HSE06 single point, 4 runs (169 atoms): 439 to 1,078 s each on 16 vCPUs (AMD EPYC, Intel Xeon)."]}